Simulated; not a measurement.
{"formula": "AgMnAuO4", "space_group": "Imma", "property": "refractive index and optical absorption", "method": {"name": "r²SCAN+U by independent particles, moved to HSE06's gap, without excitons, local fields, phonons or spin–orbit coupling", "program": "dft", "known_error": "We have no test on magnets, and in our tests on 54 other crystals with direct gaps over 1.2 eV, it missed the refractive index measured below the gap by 3% on average."}, "notes": ["HSE06 can hold up moments and open a false gap in a compound that is really a metal, as many with one d electron or a mixed valence are.", "The onsets share the error of HSE06's gap. In our tests on 44 magnetic insulators of 3d metals, HSE06 missed the measured gap, mostly an edge of absorption, by 0.7 eV on average, and was usually too wide.", "Coordinates of k are in the reciprocal axes of the conventional cell.", "The remaining notes are on the crystal's structure and ground state.", "A non-collinear magnetic order, of which none was calculated, may be lower.", "In our tests on oxides, the gap in r²SCAN with a U missed measured ones by 0.5 eV on average, and was about as often too wide as too narrow.", "r²SCAN+U can choose the wrong magnetic order, or give one to a crystal that really has none."], "caution": "Some of these results are doubtful; see the notes after them.", "values": {"refractive_index_at_long_wavelengths": 2.91, "electronic_permittivity": 8.48, "refractive_index_at_589_nm": 3.59, "refractive_index_at_589_nm_by_polarisation": {"along a": 3.77, "along b": 3.26, "along c": 3.73}, "birefringence_at_long_wavelengths": 0.24, "birefringence_at_589_nm": 0.508, "abbe_number": null, "onset_of_direct_absorption_at_1_per_μm_eV": 1.46, "onset_above_band_gap_eV": 0.14, "onset_of_direct_absorption_at_10_per_μm_eV": 1.79, "direct_absorption_at_589_nm_per_μm": 16, "efficiency_of_an_ideal_solar_cell_0.5_μm_thick_by_direct_absorption_percent": 29.0}, "structure": {"cell": {"a": 5.666, "b": 6.003, "c": 10.383}, "sites": [["Ag", "4e", 0, 0.25, 0.6152], ["Mn", "4c", 0.25, 0.25, 0.25], ["Au", "4a", 0, 0, 0], ["O", "8h", 0, 0.0458, 0.2612], ["O", "8i", 0.2227, 0.25, 0.058]], "relaxed_in": "r²SCAN+U (U = 1.7 eV on Mn)", "starting_structure": "a calculated one from the Alexandria database"}, "ground_state": {"method": "r²SCAN+U", "program": "dft", "energy_above_hull_meV_per_atom": 112, "magnetic_order": "antiferromagnetic"}, "notes_on_the_results": {"notes": ["Every transition is moved up by 0.83 eV, which makes the least direct gap 1.39 eV, as in HSE06. The band gap in HSE06 is 1.32 eV, and without phonons nothing is absorbed between the two.", "The transition across r²SCAN+U's least direct gap, at a point near k = (0.26, 0, 0.12), is forbidden or nearly so: its Kane energy 2|p|²/m is under 0.01 eV. No transition at that point up to 3.0 eV higher has a mean Kane energy of 1 eV.", "The polarisations' onsets lie close together: their spread, from where one reaches 1 per μm to where all do, is 0.08 eV.", "Up to 8 eV, the mean ε₂, smoothed by 0.1 eV, has peaks of 7.9 at 2.3 eV, 7.7 at 4.1 eV and 7.6 at 4.6 eV.", "Light of 589 nm lies above the direct gap, so the index there is the real part of a complex one, which we haven't tested and which can change fast with the wavelength. The mean index doesn't rise from 656 nm to 486, where it is 3.40 and 3.06, so it has no Abbe number.", "Sunlight (AM1.5G) offers 35.3 mA/cm² above the band gap of 1.32 eV, of which a film 500 nm thick on a mirror, with no reflection at its front, absorbs 30.7 by direct transitions. With only the radiative loss of a perfect absorber with that gap, a film's efficiency would be 29.0%. That is as uncertain as the absorption near the edge.", "The shift exceeds the gap that it corrects, so the strength of the absorption near the edge is uncertain. Where that absorption is strong, the index is uncertain too, even at long wavelengths. In a magnet one shift for all transitions is crude, and those within an ion's own shell, which colour many such crystals, are missing. If p, d or f levels of Au form a band edge, spin–orbit coupling mixes them, which can brighten a weak or forbidden transition, though not one that parity forbids."]}, "run_times": {"this_property": ["HSE06 single point with band energies (14 atoms, 48 k-points, bands at 4 k-points, spin-polarised): 25 s on 16 vCPUs (AMD EPYC).", "r²SCAN+U single point with independent-particle optics (14 atoms, 240 k-points, 120-point k-mesh for the optics, 127 bands, k·p interpolation between the k-points, spin-polarised): 45 s on 16 vCPUs (AMD EPYC).", "r²SCAN+U single point with independent-particle optics (14 atoms, 240 k-points, 1 k-point for the optics, 29 empty bands, spin-polarised): 42 s on 16 vCPUs (AMD EPYC).", "Together these used 30 vCPU-minutes."]}}